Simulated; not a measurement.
{"formula": "MnMoO4", "space_group": "P2/c", "property": "effective masses", "method": {"name": "r²SCAN+U without spin–orbit coupling or phonons, as the bare bands' conductivity masses, averaged over each edge's carriers at 300 K", "program": "The DFT code and BoltzTraP2 26.3.1"}, "notes": ["A carrier's mass is the harmonic mean over directions.", "The distance to the next band is the least at one k-point, among the states within 0.1 eV of the edge.", "The moments are held in their order, which a real crystal may have lost at 300 K. Another order, even of nearly the same energy, can halve or double a heavy mass.", "These masses can depend strongly on the U, and with the same U two codes differed by a quarter in one of our tests. Real carriers in such a crystal may hop as small polarons, which are left out.", "The remaining notes are on the crystal's structure and ground state.", "In our tests on oxides of divalent Mn or Ni, the gap in r²SCAN with a U was mostly too narrow, by up to 1.8 eV.", "r²SCAN+U can choose the wrong magnetic order, or give one to a crystal that really has none."], "caution": "Some of these results are doubtful; see the notes after them.", "structure": {"cell": {"a": 4.804, "b": 5.764, "c": 4.959, "beta": 90.62}, "sites": [["Mn", "2e", 0, 0.1868, 0.25], ["Mo", "2f", 0.5, 0.6864, 0.25], ["O", "4g", 0.2481, 0.1242, 0.6015], ["O", "4g", 0.2874, 0.3967, 0.0542]], "relaxed_in": "r²SCAN+U (U = 1.7 eV on Mn and 2.7 eV on Mo)", "starting_structure": "a calculated one from the Materials Project"}, "values": {"electron_mass_mₑ": 2.8, "electron_masses_by_direction_mₑ": {"along b": 1.5, "at 12° from the normal to the ab plane": 3.7, "at 12° from a": 8.3}, "electron_density_of_states_mass_mₑ": 3.5, "effective_density_of_conduction_states_at_300_K_per_cm3": 1.7e+20, "distance_to_the_next_conduction_band_of_its_spin_eV": 0.05, "hole_mass_mₑ": 4.6, "hole_masses_by_direction_mₑ": {"at 19° from the normal to the ab plane": 2.3, "at 19° from a": 5.2, "along b": 34}, "hole_density_of_states_mass_mₑ": 9.0, "effective_density_of_valence_states_at_300_K_per_cm3": 6.8e+20, "distance_to_the_next_valence_band_of_its_spin_eV": 0.0}, "ground_state": {"method": "r²SCAN+U", "program": "dft", "energy_above_hull_meV_per_atom": 0, "magnetic_order": "antiferromagnetic"}, "notes_on_the_results": {"notes": ["The magnetic cell is twice as large as the crystal's primitive cell. That folds the bands, so the next band can be the same one, brought from another wavevector."], "on_the_method": {"known_error": "We have no test on magnets or on bands as narrow as its holes', whose masses depend strongly on the functional and the U, and whose real carriers often hop as small polarons."}}, "run_times": {"this_property": ["r²SCAN+U single point with band energies, 6 runs (24 atoms, 150 k-points, spin-polarised): from 18 s (bands at 1 k-point) to 1.8 min (bands at 320 k-points) on 16 vCPUs, summing to 6.4 min.", "BoltzTraP2, band interpolation and Boltzmann transport (24 atoms, 16 bands, 566 irreducible k-points): 14 s on 4 vCPUs (AMD EPYC).", "Together these used 1.7 vCPU-hours."]}}